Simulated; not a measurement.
{"formula": "Ca2PdGa7", "space_group": "P-4m2", "property": "relaxed structure and formation energy", "method": {"name": "r²SCAN", "program": "dft", "known_error": "On alloys and other crystals with few anions or none in our tests, it missed measured formation enthalpies by 0.05 eV per atom and volumes by 1.5% on average. Its competing phases and elements may have used any of our builds. Put on one zero, their energies agreed within 0.13 meV per atom in nine of ten, but about one magnetic run in fifty ended in another state."}, "notes": ["A learned potential took the relaxation's first steps, and DFT finished it. No distortion of lower symmetry was looked for, except any that an order of spins or orbitals brings, so the crystal may be unstable against one.", "The hull is built from a list of measured and predicted phases of these elements, in the same method. Most of those were relaxed by a learned potential and then loosely by DFT, which in a few left the potential's cell as it was.", "In our tests the cohesive energies of 22 transition metals missed by 0.4 eV per atom on average, and a compound carries its elements' errors in proportion.", "The states at the Fermi level are averaged over about 0.1 eV.", "A label such as Ga1 counts that element's sites, in the structure's order.", "The formation energy is relative to fcc Ca, fcc Pd (ferromagnetic in r²SCAN, unlike the real metal; the moments lower that metal by about 10 meV per Pd atom) and α-Ga.", "Our list of phases has no other structure of this formula, so none was compared."], "structure": {"cell": {"a": 4.217, "c": 10.858}, "sites": [["Ca", "2g", 0, 0.5, 0.2426], ["Pd", "1a", 0, 0, 0], ["Ga", "1b", 0.5, 0.5, 0], ["Ga", "1c", 0.5, 0.5, 0.5], ["Ga", "1d", 0, 0, 0.5], ["Ga", "2g", 0, 0.5, 0.6399], ["Ga", "2g", 0, 0.5, 0.868]], "relaxed_in": "r²SCAN", "before_relaxation": {"source": "a calculated one from the Alexandria database", "space_group": "P-4m2", "cell": {"a": 4.309, "c": 10.81}, "sites": [["Ca", "2g", 0, 0.5, 0.2431], ["Pd", "1a", 0, 0, 0], ["Ga", "1b", 0.5, 0.5, 0], ["Ga", "1c", 0.5, 0.5, 0.5], ["Ga", "1d", 0, 0, 0.5], ["Ga", "2g", 0, 0.5, 0.6391], ["Ga", "2g", 0, 0.5, 0.8702]]}}, "values": {"formation_energy_eV_per_atom": -0.52, "energy_above_hull_meV_per_atom": 18, "cohesive_energy_eV_per_atom": 3.33, "band_gap_eV": 0.0, "states_at_fermi_level_per_eV_per_atom": 0.29, "unenhanced_sommerfeld_coefficient_mJ_per_K2_per_mol_of_atoms": 0.68, "density_g_per_cm3": 5.8, "volume_Å3_per_atom": 19.3, "magnetic_order": "none", "dimensions_of_bonding": 3, "is_polar": false, "nearest_neighbours_Å": {"Ga–Ga": 2.48, "Pd–Ga": 2.55, "Ca–Ga": 3.21}, "neighbours": {"Ca": "14 Ga at 3.21 to 3.50 Å and 2 Pd at 3.37 Å", "Pd": "8 Ga (4 at 2.55 and 4 at 2.98 Å) and 4 Ca at 3.37 Å [distorted cuboctahedron]", "Ga1": "4 Ga at 2.55 Å, 4 Pd at 2.98 Å and 4 Ca at 3.37 Å [distorted cuboctahedron]", "Ga2 and Ga3": "8 Ga (4 at 2.60 and 4 at 2.98 Å) and 4 Ca at 3.50 Å [distorted cuboctahedron]", "Ga4": "5 Ga (1 at 2.48 and 4 at 2.60 Å) and 4 Ca at 3.24 Å", "Ga5": "3 Ga (1 at 2.48 and 2 at 2.55 Å), 2 Pd at 2.55 Å and 4 Ca at 3.21 Å"}, "lowest_mixture_of_other_formulas": [{"formula": "CaGa4", "space_group": "I4/mmm", "share_of_atoms": 0.5, "formation_energy_eV_per_atom": -0.422, "structure_is_from": "the Materials Project"}, {"formula": "CaPdGa3", "space_group": "Cmcm", "share_of_atoms": 0.5, "formation_energy_eV_per_atom": -0.653, "structure_is_by_analogy": true}], "energy_above_that_mixture_meV_per_atom": 18}, "notes_on_the_results": {"notes": ["The relaxed crystal is itself among the listed phases, one from Alexandria.", "No moments survive from a start with parallel spins."]}, "run_times": {"relaxation_and_ground_state": ["The learned potential PET-MAD, first guess at the structure, which DFT may not use (10 atoms): 17 s on 4 vCPUs (AMD EPYC).", "r²SCAN single point, 4 runs (10 atoms): from 11 s (196 k-points, light settings) to 25 s (432 k-points) on 4 vCPUs (AMD EPYC), summing to 69 s.", "r²SCAN relaxation (10 atoms, 196 k-points, 7 steps): 35 s on 4 vCPUs (AMD EPYC).", "r²SCAN relaxation (10 atoms, 432 k-points, 5 steps): 17 s on 16 vCPUs (AMD EPYC).", "r²SCAN single point with band energies (10 atoms, 256 k-points, bands at 115 k-points): 18 s on 16 vCPUs (AMD EPYC).", "Together these used 17 vCPU-minutes."]}}